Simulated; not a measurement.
{"formula": "Li12Mg3Si4", "space_group": "I-43d", "property": "electric field gradients and quadrupole couplings", "method": {"name": "r²SCAN", "program": "dft", "known_error": "In our tests on 74 crystals, 83 quadrupole couplings of various elements lay typically 10% from the measured ones, and within 25% four times in five, though small ones can be far off."}, "notes": ["The gradients are for atoms at rest. Vzz is the tensor's principal value of largest size. A coupling is the size of eQVzz/h, for the isotope's tabulated quadrupole moment Q (Stone, IAEA, INDC(NDS)-0833, 2021)."], "caution": "Some of these results are doubtful; see the notes after them.", "structure": {"cell": {"a": 10.675}, "sites": [["Li", "48e", 0.0371, 0.3799, 0.1499], ["Mg", "12a", 0.375, 0, 0.25], ["Si", "16c", 0.2036, 0.2036, 0.2036]], "relaxed_in": "r²SCAN", "starting_structure": "a measured one from the Crystallography Open Database"}, "values": {"sites": {"Li": {"Vzz_1e21_V_per_m2": 0.1, "asymmetry": 0.47, "isotope": "7Li", "quadrupole_coupling_size_MHz": 0.092, "highest_NQR_line_MHz": 0.048}, "Mg": {"Vzz_1e21_V_per_m2": -0.52, "asymmetry": 0.0, "Vzz_axis": "along ⟨100⟩", "isotope": "25Mg", "quadrupole_coupling_size_MHz": 2.48, "highest_NQR_line_MHz": 0.745}, "Si": {"Vzz_1e21_V_per_m2": -0.74, "asymmetry": 0.0}}}, "ground_state": {"method": "r²SCAN", "program": "dft", "energy_above_hull_meV_per_atom": 18, "magnetic_order": "none"}, "notes_on_the_results": {"notes": ["Among the atoms of Mg, Vzz lies along 3 different directions.", "At Li and Si, a coarser mesh of k-points may change the gradient by up to a quarter, or by 0.04 × 10²¹ V/m² where it is small."]}, "run_times": {"this_property": ["r²SCAN single point with electric field gradients, 2 runs (38 atoms): 7 s (5×5×5 k-mesh) and 15 s (6×6×6 k-mesh) on 16 vCPUs (AMD EPYC)."]}}